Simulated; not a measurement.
{"property": "XPS core-level shifts at a defect", "host": "monoclinic ZrO₂", "formula": "ZrO2", "space_group": "P2_1/c", "defect": "Si on a site of Zr next to Sr on a site of Zr", "symbol": "Si_Zr–Sr_Zr(-2)", "charge": -2, "series": ["Core-level shifts of Si in monoclinic ZrO₂", "Core-level shifts of Sr in monoclinic ZrO₂", "Core-level shifts of the host's atoms around a guest on a site of Zr next to Sr on a site of Zr in monoclinic ZrO₂"], "method": "Every value is calculated by DFT, and not measured, in the plane-wave PAW program VASP 6.6.1. The cell has 144 sites, on a lattice from r²SCAN in our DFT code, with one mean-value k-point, a cutoff of 410 eV and the PAW files O, Si_GW, Sr_sv and Zr_sv. The start is the lowest state of this charge in an earlier search of many sites, shapes and spins, in r²SCAN and HSE06. Its relaxation is in the meta-GGA r²SCAN, as a closed shell. That state's bonds, charges and core levels are used to choose at most three atoms, within 5.5 Å of the defect. On that structure, r²SCAN, the screened hybrid HSE06 and the GGA PBEsol give each one's binding energy as the difference of two total energies (ΔSCF), without and with a whole core hole. Its electron leaves the cell, the valence electrons relax, and the atoms and the other core electrons are held. The hole has no spin, and there is no spin–orbit coupling. Such an energy holds a constant of the PAW file, so only its shift is given, from a reference in the same supercell. Our own code aligns each cell with the perfect one by its far atoms' core levels, and takes out the potential of a charged defect's images, as Kumagai and Oba's point charges (Phys. Rev. B 89, 195205) in the crystal's calculated static permittivity. Bader charges are from critic2, with the smooth valence density summed in the whole density's basins, so they can differ from all-electron ones. The warm-ups start from neutral atoms' density, which in a charged cell draws a harmless warning from VASP's mixer (BRMIX).", "definitions": "A positive shift is to a higher binding energy. It's that between two peaks of one sample, with one Fermi level, in the limit of few defects. A defect that moves the Fermi level also moves all the peaks together, which isn't counted. A charged defect's own potential is counted, with no screening by free carriers or by a nearby defect of the other sign. The initial-state part is from the Kohn–Sham core level in the ground state, and the screening part is the rest, which is negative where the electrons screen the hole better than at the reference. The final state is the one that an SCF with a closed shell reached, and there are no satellites, widths or intensities. Few atoms lie beside a dilute defect, so a shift doesn't show that its peak could be seen. A small v is a vacancy.", "lab_check": "This method missed its lab check, whose mark was a mean miss of 25%. On 36 shifts of a host's atom with one or two known bonds changed, r²SCAN's mean miss was 0.63 eV, or 56% of the measured shifts' mean size (59% in HSE06 and 52% in PBEsol). Of the 34 that were measured at 0.3 eV or more, it gave 33 the right sign and 1 almost no shift, but it gave the smaller shift of Si–H in silicon the wrong sign. All are lines of O, C, Si, Ge or As, so no metal's line was checked, and none was measured at a lone defect in a bulk crystal. They are of the same bond at a surface, at an interface or in a film, where its strain, screening and charge differ. Our shift was too large in 13 of the 14 where our defect was charged (mostly O–H), and too small in 15 of the 22 where it was neutral. On 6 shifts between two forms of a guest, mostly in heavily doped or implanted samples, r²SCAN's mean miss was 2.55 eV (89%), with every sign right. Most of that miss is from two shifts in SiO₂ between forms of opposite charge, which it made about 2.5 times too large.", "known_error": "In our tests in r²SCAN, a cell about twice as large moved 35 shifts at 16 charged defects by a mean 0.02 eV (1.5% of their mean size) and at most 0.08, and 12 shifts at 6 neutral ones by a mean 0.04 eV (6%) and at most 0.15, at a deep defect in silicon. A cutoff of 600 eV with harder PAW files for the light elements moved 20 shifts by a mean 0.01 eV (0.7%). Like atoms' core levels in the perfect cells differ by up to 0.04 eV, and mostly by under 0.01, so a shift of under 0.1 eV means little. Searching 61 defects again, with three times the random moves, found a lower state at 7 of their 183 stable charges (4%).", "notes": ["In our tests on a few gas molecules, the frozen core of this PAW file for Si made Si 2p shifts about 10% larger than all-electron ΔSCF's in PySCF with bonds to F or Cl, and about 20% with bonds to O."], "lines": [{"line": "Si 2p", "atom": "Si1", "which": "the defect's own Si", "neighbours_in_r²SCAN": "4 O at 1.61 to 1.69 Å", "Bader_charge_in_r²SCAN_e": 3.16, "against": "the line of Si_Zr(0) in the same crystal", "shift_eV": {"r²SCAN": -0.67, "HSE06": -0.7, "PBEsol": -0.64}, "agreement_between_methods": "The three methods agree on the sign. They span 0.06 eV, or 9% of their mean size.", "parts_in_r²SCAN_eV": {"initial_state": -0.76, "screening": 0.09}, "alignment_and_images_included_in_r²SCAN_eV": -0.35, "reference_sites_in_r²SCAN": [{"neighbours": "4 O at 1.64 to 1.71 Å", "Bader_charge_e": 3.15}]}, {"line": "Sr 3d", "atom": "Sr2", "which": "the defect's own Sr", "neighbours_in_r²SCAN": "7 O at 2.26 to 2.53 Å", "Bader_charge_in_r²SCAN_e": 1.59, "against": "the line of Sr_Zr(-2) in the same crystal", "shift_eV": {"r²SCAN": 0.43, "HSE06": 0.45, "PBEsol": 0.42}, "agreement_between_methods": "The three methods agree on the sign. They span 0.03 eV, or 7% of their mean size.", "parts_in_r²SCAN_eV": {"initial_state": 0.38, "screening": 0.05}, "alignment_and_images_included_in_r²SCAN_eV": -0.04, "reference_sites_in_r²SCAN": [{"neighbours": "7 O at 2.28 to 2.47 Å", "Bader_charge_e": 1.58}]}, {"line": "O 1s", "atom": "O3", "which": "the O whose bonds the defect changes most, or one of several such, which is on or near a site of its own, 1.6 Å from the nearest part of the defect", "neighbours_in_r²SCAN": "1 Si at 1.61 Å, 1 Zr at 2.22 Å and 1 Sr at 2.43 Å", "Bader_charge_in_r²SCAN_e": -1.51, "against": "the line of O on the same kind of site in the perfect crystal", "shift_eV": {"r²SCAN": 0.12, "HSE06": 0.11, "PBEsol": 0.07}, "shift_from_the_mean_line_of_all_its_sites_eV": {"r²SCAN": -0.1, "HSE06": -0.14, "PBEsol": -0.15}, "agreement_between_methods": "The three methods don't settle the sign, as at least one is within 0.1 eV of zero. They span 0.05 eV.", "parts_in_r²SCAN_eV": {"initial_state": -0.48, "screening": 0.6}, "alignment_and_images_included_in_r²SCAN_eV": -0.42, "reference_sites_in_r²SCAN": [{"share": 0.5, "neighbours": "4 Zr at 2.15 to 2.27 Å", "Bader_charge_e": -1.36, "shift_from_the_mean_eV": 0.22}, {"is_this_atom's": true, "share": 0.5, "neighbours": "3 Zr at 2.05 to 2.16 Å", "Bader_charge_e": -1.3, "shift_from_the_mean_eV": -0.22}]}], "structure_in_r²SCAN": {"shape": "One Si lies 0.86 Å from a 7-fold site of Zr, with 4 O at 1.61 to 1.69 Å. One Sr lies on a 7-fold site of Zr, with 7 O at 2.26 to 2.53 Å. Those two atoms are 3.98 Å apart.", "largest_force_eV_per_Å": 0.03, "triplet_above_the_closed_shell_at_this_structure_and_k_point_eV": 4.28, "nearest_and_most_shifted_atoms": {"columns": "atom, x, y and z (Å from the defect's middle), Bader charge (e), and initial-state shift (eV; O 1s, Si 2p, Sr 3d and Zr 3d) from its own site in the perfect crystal, or for one of the defect's own atoms from its reference", "rows": ["Si1 1.154 -1.569 -0.417 +3.16 -0.76", "Sr2 -1.154 1.569 0.417 +1.59 +0.38", "O3 0.285 -0.214 -0.400 -1.51 -0.48", "O4 0.537 -2.566 0.717 -1.51 +0.26", "O5 0.588 -2.087 -1.891 -1.48 +0.19", "O6 2.750 -1.996 -0.768 -1.53 +0.30", "O7 0.629 2.852 0.956 -1.29 -0.87", "O8 -2.078 3.203 -1.054 -1.35 -0.62", "O9 -0.447 0.866 2.597 -1.29 -0.79", "O10 -2.458 0.421 -1.287 -1.35 -0.41", "O11 -2.984 0.372 1.581 -1.36 -0.74", "O12 -2.504 3.246 1.754 -1.34 -0.53", "Zr13 -0.915 -0.591 -2.224 +2.62 -0.26", "O14 2.859 0.695 -1.238 -1.29 -0.71", "O15 2.880 -2.218 1.898 -1.31 -0.81", "Zr16 2.070 -3.312 -2.654 +2.65 -0.16", "O17 2.377 0.556 1.611 -1.30 -0.93", "Zr18 1.240 2.000 2.722 +2.64 -0.64", "Zr19 1.661 4.237 0.084 +2.63 -0.64"]}, "references": {"Si_Zr(0)": "One Si lies 0.75 Å from a 7-fold site of Zr, with 4 O at 1.64 to 1.71 Å.", "Sr_Zr(-2)": "One Sr lies on a 7-fold site of Zr, with 7 O at 2.28 to 2.47 Å."}, "primitive_cell_Å": ["5.1534 0.0000 -0.0098", "0.0000 5.2249 0.0000", "-0.8617 0.0000 5.2606"], "supercell_matrix": [[-1, -2, -1], [1, -2, 1], [-2, 1, 1]], "nearest_image_Å": 12.5}, "run_times": ["r²SCAN relaxation in VASP, with core levels and a triplet's single point, 3 runs (144 atoms): 1,059 to 2,032 s each on 16 vCPUs (AMD EPYC, Intel Xeon).", "r²SCAN relaxation of the perfect cell in VASP, with core levels and Bader charges (144 atoms): 405 s on 16 vCPUs (AMD EPYC).", "r²SCAN single point in VASP, and its Bader charges in critic2, 4 runs (144 atoms): 240 to 312 s each on 16 vCPUs (AMD EPYC).", "r²SCAN single points without a core hole and with each, in VASP, from a semilocal warm-up, 4 runs (144 atoms): 296 to 1,121 s each on 16 vCPUs (AMD EPYC, Intel Xeon).", "HSE06 single point without a core hole, in VASP, from a semilocal warm-up, 4 runs (144 atoms): 944 to 1,351 s each on 16 vCPUs (AMD EPYC, Intel Xeon).", "HSE06 single point with a core hole, in VASP, from a semilocal warm-up, 7 runs (144 atoms): 931 to 1,271 s each on 16 vCPUs (AMD EPYC, Intel Xeon).", "PBEsol single points without a core hole and with each, in VASP, from a semilocal warm-up, 4 runs (144 atoms): 230 to 523 s each on 16 vCPUs (AMD EPYC, Intel Xeon).", "PBEsol single point without a core hole, in VASP, from a semilocal warm-up (144 atoms): 140 s on 16 vCPUs (AMD EPYC)."]}